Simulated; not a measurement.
{"material": "amorphous Ta₅₈Ti₃₀Nb₁₂ oxide", "family": "optical oxide films and glasses", "design": {"base": "Ta", "second": "Nb", "second_percent": 12, "third": "Ti", "third_percent": 30, "fourth": null, "fourth_percent": 0}, "nominal_atomic_percent": {"Nb": 3.58, "O": 70.15, "Ta": 17.31, "Ti": 8.96}, "method": "One cell of this glass, which learned potentials quenched from the melt and DFT then relaxed. One cell's values scatter about the glass's. Springs kept the hot anions from pairing. So fast a quench leaves more disorder than a real glass has, and the composition may really crystallise or unmix. VASP then calculated the cells in r²SCAN+rVV10 at one k-point, without spin. A cell counts as relaxed if no force is over 0.15 eV/Å. A learned potential proposes how the ions follow a strain or a field, and directions in which it slides are pinned. That can leave one cell's modulus a fifth too high. The moduli are Voigt's averages, an upper bound. Neighbours are counted within 1.32 times the cation's usual distance to its three nearest anions, and their means are over the cations. The mean bond length averages each kind of bond's median. The formation energy is from the elements' crystals and molecules, whose runs had their own cutoff and k-meshes, with no correction. The electrons' responses are plain r²SCAN's. The spectrum is of independent electrons on a finer mesh, with the empty bands raised by HSE06's shift. Tauc's line is fitted where α is 30,000 to 200,000 per cm, and no gap is given where it ends well below the cells' lowest transitions. The index is at 633 nm, from ε∞ in a finite field, with that spectrum's dispersion.", "check_against_measurements": {"summary": "Against measurements on dense films and bulk glasses of oxides and oxynitrides, this method's mean error, and its root-mean-square error in a change, were: density 1% low and 5% (45 cases); Young's modulus 18% low and 21% (29 cases); index 1% high and 3% (34 cases); dielectric constant κ 3% low and 37% (76 cases); Tauc gap 13% low and 23% (31 cases, and 1 with no value). Over amorphous materials of all sorts, they were 1% high and 2% for 50 bond lengths, and 1% high and 13% for 53 coordination numbers. No formation energy or thermal conductivity was compared.", "properties": {"density": {"bar": "met", "least_change_taken_as_resolved": "12%"}, "Young's modulus": {"bar": "missed, with an error in a change of 21% (23% among films), against a bar of 11% and 64% for predicting no change", "least_change_taken_as_resolved": "26%"}, "refractive index": {"bar": "missed, with an error in a change of 4.1% among films, against a bar of 3.5% and 19% for predicting no change", "least_change_taken_as_resolved": "7%"}, "dielectric constant κ": {"bar": "missed, with an error in a change of 37% (45% among films), against a bar of 15% and 90% for predicting no change", "least_change_taken_as_resolved": "57%"}, "Tauc gap": {"bar": "missed, with an error in a change of 23%, against a bar of 9% and 39% for predicting no change", "least_change_taken_as_resolved": "26%"}, "mean bond length": {"bar": "missed, with an error in a change of 2.7% among films, against a bar of 2% and 22% for predicting no change", "least_change_taken_as_resolved": "4%"}, "mean coordination number": {"bar": "missed, with an error in a change of 13% (15% among films), against a bar of 10% and 69% for predicting no change", "least_change_taken_as_resolved": "17%"}}}, "atoms_in_the_cell": {"Nb": 4, "O": 73, "Ta": 18, "Ti": 9}, "density_g_per_cm3": 5.8, "youngs_modulus_gpa": 88.071, "mean_coordination": 5.419, "mean_bond_length_angstrom": 1.942, "formation_energy_ev_per_atom": -3.061, "bulk_modulus_gpa": 62.307, "shear_modulus_gpa": 34.827, "failures": [], "structure_from_the_learned_potential": {"cubic_cell_side_angstrom": 11.467, "positions_angstrom": {"Nb": [[3.886, 0.262, 2.926], [5.423, 11.358, 8.47], [5.644, 3.388, 8.104], [4.648, 2.987, 2.031]], "O": [[2.412, 0.153, 4.285], [5.499, 1.446, 3.406], [3.375, 9.866, 2.052], [0.214, 1.862, 11.453], [11.118, 6.244, 10.522], [1.578, 1.987, 8.83], [3.16, 8.323, 7.872], [8.434, 1.016, 6.029], [6.062, 4.396, 6.629], [5.688, 1.594, 7.593], [7.413, 0.061, 0.981], [6.108, 7.442, 9.571], [2.695, 2.825, 6.202], [1.895, 5.893, 0.777], [0.28, 3.924, 7.51], [0.475, 1.341, 5.327], [9.664, 2.017, 1.376], [2.454, 5.461, 7.442], [0.824, 11.056, 9.515], [8.388, 1.766, 3.57], [9.675, 7.542, 1.252], [9.724, 8.121, 3.819], [10.378, 11.049, 5.684], [4.702, 6.416, 5.796], [7.534, 2.059, 10.586], [6.616, 4.099, 9.458], [3.884, 6.074, 10.531], [1.062, 3.488, 3.723], [10.737, 8.094, 6.225], [0.537, 8.498, 8.79], [6.555, 2.575, 1.516], [0.852, 8.377, 0.733], [8.615, 5.3, 6.074], [3.892, 1.011, 1.308], [7.698, 9.724, 10.223], [4.587, 8.123, 3.841], [10.585, 5.991, 7.865], [7.817, 0.307, 8.581], [2.723, 3.757, 1.5], [9.193, 9.53, 7.808], [1.417, 10.343, 6.837], [3.334, 2.218, 3.404], [0.491, 6.667, 2.824], [3.923, 3.59, 8.682], [10.468, 3.544, 9.948], [6.636, 6.268, 4.153], [5.744, 0.101, 10.204], [7.094, 8.506, 2.149], [7.176, 7.512, 7.002], [1.095, 11.158, 1.053], [5.079, 4.404, 3.044], [5.597, 10.63, 2.954], [8.183, 10.601, 3.392], [8.683, 4.197, 0.347], [2.938, 5.654, 3.62], [10.457, 1.081, 8.163], [4.855, 6.821, 1.796], [1.672, 4.432, 9.845], [1.846, 7.451, 5.384], [0.649, 9.42, 4.132], [6.214, 9.812, 7.829], [2.701, 9.546, 10.466], [3.581, 11.051, 8.324], [11.25, 5.731, 5.114], [4.752, 3.737, 0.178], [8.945, 7.491, 9.21], [5.133, 8.757, 0.284], [9.794, 0.289, 10.761], [10.842, 0.648, 3.124], [11.242, 4.694, 1.389], [10.108, 3.116, 5.33], [9.915, 10.205, 1.391], [6.642, 5.646, 0.193]], "Ta": [[1.579, 4.918, 2.615], [5.371, 6.907, 11.247], [2.084, 9.836, 8.658], [10.787, 0.444, 1.226], [5.19, 8.842, 2.204], [0.039, 7.67, 4.528], [6.942, 3.677, 11.419], [8.879, 9.025, 2.442], [3.097, 6.953, 6.612], [6.905, 6.019, 5.96], [9.241, 11.442, 7.359], [9.888, 1.37, 4.727], [10.428, 7.919, 8.055], [7.155, 0.638, 2.739], [2.115, 3.488, 7.859], [7.41, 8.518, 8.784], [11.309, 6.791, 0.852], [7.904, 0.181, 10.592]], "Ti": [[4.775, 6.272, 3.636], [1.969, 2.162, 4.648], [0.822, 10.873, 5.26], [2.888, 4.715, 11.251], [0.125, 1.199, 9.667], [10.392, 4.725, 6.221], [2.061, 9.717, 0.676], [10.327, 3.384, 0.427], [11.353, 4.903, 9.285]]}}, "structure_relaxed_by_dft": {"cubic_cell_side_angstrom": 11.438, "positions_angstrom": {"Nb": [[3.857, 0.254, 2.921], [5.42, 11.339, 8.452], [5.651, 3.394, 8.055], [4.623, 2.962, 2.038]], "O": [[2.403, 0.145, 4.32], [5.449, 1.45, 3.442], [3.359, 9.829, 2.062], [0.225, 1.868, 11.425], [11.063, 6.227, 10.481], [1.598, 1.987, 8.805], [3.151, 8.295, 7.862], [8.391, 1.026, 6.02], [6.125, 4.404, 6.597], [5.659, 1.599, 7.558], [7.414, 0.022, 0.997], [6.072, 7.379, 9.518], [2.708, 2.826, 6.168], [1.878, 5.881, 0.77], [0.267, 3.89, 7.475], [0.457, 1.334, 5.346], [9.647, 2.017, 1.374], [2.406, 5.463, 7.363], [0.839, 11.043, 9.513], [8.356, 1.789, 3.554], [9.633, 7.527, 1.274], [9.666, 8.084, 3.86], [10.325, 11.012, 5.666], [4.729, 6.403, 5.78], [7.563, 2.034, 10.609], [6.624, 4.043, 9.443], [3.862, 6.043, 10.491], [1.049, 3.479, 3.724], [10.745, 8.066, 6.238], [0.537, 8.487, 8.809], [6.549, 2.528, 1.535], [0.827, 8.365, 0.717], [8.641, 5.339, 6.0], [3.923, 0.98, 1.289], [7.664, 9.664, 10.199], [4.563, 8.105, 3.835], [10.565, 5.962, 7.829], [7.783, 0.305, 8.566], [2.715, 3.76, 1.504], [9.173, 9.491, 7.806], [1.399, 10.306, 6.832], [3.273, 2.178, 3.349], [0.488, 6.68, 2.811], [3.931, 3.647, 8.639], [10.436, 3.489, 9.909], [6.631, 6.267, 4.075], [5.735, 0.113, 10.194], [7.067, 8.496, 2.145], [7.195, 7.523, 6.941], [1.133, 11.159, 1.076], [5.045, 4.371, 3.058], [5.579, 10.611, 2.949], [8.163, 10.597, 3.424], [8.674, 4.212, 0.341], [2.924, 5.647, 3.636], [10.43, 1.067, 8.133], [4.808, 6.806, 1.783], [1.649, 4.438, 9.796], [1.863, 7.506, 5.341], [0.607, 9.425, 4.079], [6.193, 9.785, 7.806], [2.713, 9.513, 10.457], [3.577, 11.022, 8.314], [11.295, 5.714, 5.089], [4.763, 3.701, 0.185], [8.899, 7.418, 9.185], [5.119, 8.733, 0.266], [9.785, 0.261, 10.757], [10.828, 0.662, 3.125], [11.214, 4.694, 1.407], [10.083, 3.124, 5.291], [9.923, 10.164, 1.423], [6.62, 5.624, 0.224]], "Ta": [[1.56, 4.917, 2.62], [5.35, 6.878, 11.218], [2.088, 9.806, 8.644], [10.775, 0.433, 1.223], [5.167, 8.83, 2.191], [0.042, 7.662, 4.52], [6.93, 3.653, 11.404], [8.847, 9.015, 2.48], [3.101, 6.955, 6.568], [6.915, 6.032, 5.888], [9.207, 11.403, 7.335], [9.848, 1.368, 4.714], [10.402, 7.891, 8.067], [7.112, 0.661, 2.735], [2.118, 3.497, 7.828], [7.377, 8.468, 8.743], [11.257, 6.777, 0.853], [7.884, 0.147, 10.572]], "Ti": [[4.76, 6.259, 3.622], [1.943, 2.149, 4.642], [0.815, 10.837, 5.249], [2.867, 4.703, 11.218], [0.136, 1.215, 9.634], [10.396, 4.721, 6.181], [2.055, 9.689, 0.681], [10.298, 3.378, 0.427], [11.294, 4.877, 9.257]]}}, "run_times": ["melt and quench on the learned potential PET-MAD-S 1.6 (with VASP's single points, to correct its pressure), 6 runs (97 to 104 atoms): 5,306 to 13,087 s each on 4 vCPUs (AMD EPYC, Intel Xeon).", "r²SCAN+rVV10 relaxation in VASP, 6 runs (97 to 104 atoms): 868 to 2,042 s each on 16 vCPUs (AMD EPYC, Intel Xeon).", "r²SCAN response to a field in VASP, 4 runs (97 to 104 atoms): 990 to 3,643 s each on 16 vCPUs (AMD EPYC, Intel Xeon).", "r²SCAN+rVV10 force constants in VASP, 4 runs (97 to 104 atoms): 815 to 1,814 s each on 16 vCPUs (AMD EPYC).", "r²SCAN+rVV10 elastic constants in VASP, 6 runs (97 to 104 atoms): 947 to 2,274 s each on 16 vCPUs (AMD EPYC, Intel Xeon).", "HSE06 levels in VASP, 4 runs (97 to 104 atoms): 180 to 545 s each on 16 vCPUs (AMD EPYC, Intel Xeon).", "r²SCAN optical spectrum in VASP, 4 runs (97 to 104 atoms): 545 to 1,532 s each on 16 vCPUs (AMD EPYC, Intel Xeon)."]}